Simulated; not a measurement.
{"fragment": "N2H4", "formula": "H4N2", "covered_by": "tmm*, 3 in the cell, or 2.9 a nm²", "abbreviations": {"tmm": "trimethylenemethane, C4H6"}, "face": "Ru(0001)", "about": "Part of a network of reactions for the thermal atomic layer deposition of Ru on itself. The slab was cut from the crystal at rev-vdW-DF2's lattice (a = 2.711, c = 4.276 Å), and is 6.4 Å thick, with its lowest 50% of atoms held. In rev-vdW-DF2's tests of this slab with Cl, CO and an adatom, a finer k-mesh than the energies' moved an energy of adsorption by up to 0.01 eV (0.5%), a wider cell (where the site was the same) by 0.01 eV (0.6%), and more held layers by 0.07 eV (3.3%), where the percentages are of those energies' mean size.", "method": "Plane-wave PAW DFT in our DFT code. rev-vdW-DF2 made the structures and vibrations, from starts that learned potentials proposed, and r²SCAN+rVV10, optB88-vdW and RPBE are single points on those structures. optB88-vdW is close kin to rev-vdW-DF2, so their agreement shows little. RPBE has no dispersion, so it binds large fragments too weakly, to the slab and to each other. A star marks what is adsorbed. Energies are electronic, with no zero-point energy unless they say so. PET-MAD ran with D3 dispersion. The slab is Ru64, with its lowest 32 atoms held, in a cell of 1.02 nm² by 25 Å, with a dipole correction. Its k-mesh is 2×2 shifted for structures and 3×3 shifted for energies, which are extrapolated from a Gaussian smearing of 0.2 eV. Each energy had a search for lower electronic states. rev-vdW-DF2's also tested for a magnet, and the other methods have spin only where it found one. In a bond or a structure the slab's atoms are marked (s) and the layer's (l), and z is from the slab's highest atom under the layer alone. Atoms count as bonded within 1.22 times the sum of their covalent radii plus 0.1 Å, and hollows of different stacking aren't told apart. Wavenumbers are with the slab held still, so by the reduced mass the stretch of a bond to one of its atoms is too low, by up to about half where that atom is much the lighter. The layer is held still too, so the stretch of a heavy atom's bond to one of its light atoms can be several times too low. The layer's copies are spectators, and whatever the equation names is added to them. Every structure has that same count, which stay whole on the slab but are arranged anew, and its energy is taken against the layer alone, as its own search arranged it, which needn't be the lowest way. What is added can squeeze the spectators into the rest of a small cell, which can cost more than on a wide face at this coverage. Only a metal atom that is added, bare or in a complex, may bond to spectators, and not if one of its ligands is their like. Any other bond to one counts as another species, and so as another step. Whether such a layer would form, or last at a process's temperature, isn't tested here.", "the_layer_alone_in_rev-vdW-DF2": {"copies_by_their_bonds": {"C to 1 Ru (×3)": 2, "C to 1 Ru (×4)": 1}}, "known_errors": ["Against 9 binding energies of H, O and small molecules on Ru, Rh and Ir, derived from measurements, the mean absolute error was 0.33 eV (29% of the mean size) in rev-vdW-DF2, 0.49 (43%) in r²SCAN+rVV10, 0.33 (29%) in optB88-vdW and 0.29 (25%) in RPBE. In rev-vdW-DF2, all of them were too strong. RPBE's error is mostly that of NH₃ and two alkanes, which it binds too weakly or not at all. In rev-vdW-DF2, 7 differences between them of over 0.2 eV (0.61 on average) were 25% off, and 100% had the right sign. So rev-vdW-DF2 missed our pass mark (0.2 eV and 25%, with differences under 50% off and 85% right in sign). Trends between faces are barely tested. No measured case had a halogen, a precursor or a large ligand, or was on Mo or a compound.", "That check is of clean faces. Among spectators only two values were checked, water's binding among O on Ru and CO's barrier to burning among O on Rh (with 0.44 of a layer, against the measured 0.5), and the mean absolute error was 0.18 eV (20% of the mean size) in rev-vdW-DF2, 0.33 (37%) in r²SCAN+rVV10, 0.18 (21%) in optB88-vdW and 0.27 (30%) in RPBE. These are too few for a pass.", "A lower arrangement may exist. A fragment that is no step's reactant has seldom had such a start.", "Of 161 random states and tops on covered faces, a search twice as long from another seed found one lower by over 0.1 eV for 29 (18%), by 1.12 eV at most, and only a higher one for 25. It found one for 1 of the 2 that had none.", "In 14 random cases with no spin in the narrower cells, VASP's r²SCAN+rVV10 gave the saddles' heights over their two ends within 0.008 eV of this program's on average (1.0% of their mean size), and 0.04 eV at worst."], "search": "The learned potential PET-MAD relaxed 72 starts, and then 32 changes to the lowest. Some were set aside, as two spectators came within bonding distance (1 start). Another learned potential relaxed the lowest again. DFT relaxed 5 of the proposed structures.", "reaction": "N2H4(g) → N2H4*", "its_energy_eV": {"covered": {"rev-vdW-DF2": -0.66, "r²SCAN+rVV10": -0.9, "optB88-vdW": -0.58, "RPBE": 0.78, "range": "1.68 eV, 230% of their mean size (0.32 eV without RPBE)", "signs": "differ, but only by RPBE's"}, "clean": {"rev-vdW-DF2": -1.74, "r²SCAN+rVV10": -1.91, "optB88-vdW": -1.68, "RPBE": -0.78}}, "rise_from_the_clean_face_eV": {"rev-vdW-DF2": 1.08, "r²SCAN+rVV10": 1.01, "optB88-vdW": 1.09, "RPBE": 1.57, "range": "0.56 eV, 47% of their mean size (0.08 eV without RPBE)", "signs": "agree"}, "in_rev-vdW-DF2": {"bonded": "N to 1 Ru (×2)", "bonded_on_the_clean_face": "N to 1 Ru (×2)", "bonds_to_the_slab_Å": {"N1–Ru(s)": [2.18], "N4–Ru(s)": [2.16]}, "own_bonds_Å": {"N1–H2": 1.03, "N1–H3": 1.03, "N1–N4": 1.47, "N4–H5": 1.03, "N4–H6": 1.03}, "bader_charge_e": 0.18, "bader_charges_e": {"N1": -0.68, "H2": 0.38, "H3": 0.39, "N4": -0.68, "H5": 0.38, "H6": 0.39}, "work_function_eV": {"the_layer_alone": 4.04, "with_it": 3.43}, "wavenumbers_cm-1": "225 242 261 344 431 473 499 881 1066 1098 1123 1347 1512 1534 3257 3292 3343 3373", "to_the_nearest_spectators_Å": ["H6–H(l) 1.69", "H5–H(l) 1.78", "N4–H(l) 2.41"], "structure_Å": "N1 0.00 0.00 2.05; H2 0.82 0.10 2.67; H3 -0.62 -0.72 2.44; N4 -0.73 1.27 2.03; H5 -1.66 1.13 2.44; H6 -0.21 1.97 2.58; Ru(s) 0.47 -0.46 -0.03; Ru(s) -0.85 1.83 -0.05; H(l) 1.46 1.79 2.82; H(l) -2.52 -0.39 2.78; H(l) -1.94 3.28 2.58"}, "run_times": ["a search for a fragment's layers with the learned potential PET-MAD (124 atoms): 1,843 s on 16 vCPUs (AMD EPYC).", "anneals by molecular dynamics, and relaxations with a learned potential, and not DFT (94 atoms): 102 s on one shared H100.", "relaxations with a learned potential, and not DFT, 2 runs (94 to 100 atoms): 1 s each on one shared H100.", "rev-vdW-DF2 relaxation of a slab in our DFT code, 9 runs (94 to 100 atoms): 94 to 503 s each on 16 vCPUs (AMD EPYC, Intel Xeon).", "rev-vdW-DF2 single point on a slab in our DFT code, with a search for lower electronic states, 3 runs (94 to 100 atoms): 31 to 761 s each on 16 vCPUs (AMD EPYC, Intel Xeon).", "a search for a fragment's poses with the learned potential PET-MAD (70 atoms): 143 s on 16 vCPUs (AMD EPYC).", "a search for a fragment's poses among spectators with the learned potential PET-MAD (100 atoms): 297 s on 16 vCPUs (AMD EPYC).", "r²SCAN+rVV10 single point on a slab in our DFT code, with a search for lower electronic states, 2 runs (94 to 100 atoms): 135 to 179 s each on 16 vCPUs (AMD EPYC).", "optB88-vdW single point on a slab in our DFT code, with a search for lower electronic states, 2 runs (94 to 100 atoms): 70 to 77 s each on 16 vCPUs (AMD EPYC, Intel Xeon).", "RPBE single point on a slab in our DFT code, with a search for lower electronic states, 2 runs (94 to 100 atoms): 39 to 57 s each on 16 vCPUs (AMD EPYC).", "rev-vdW-DF2 force constants of an adsorbate by finite differences in our DFT code (100 atoms): 655 s on 16 vCPUs (AMD EPYC)."]}